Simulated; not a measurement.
{"material": "amorphous SiO₂/largely crystalline HfO₂ with an oxide layer of 75% Ge and 25% Sr", "family": "dipole layers between amorphous silica and largely crystalline hafnia", "design": {"dopant": "Ge", "codopant": "Sr", "share": 25}, "added_cations_1e14_per_cm2": {"Ge": 5.44, "Sr": 1.81}, "method": "Learned potentials made this structure. NEP89 quenched the two films, and PET-MAD relaxed them, and then, with every mass set to 25 u, melted the middle of the stack at 5000 K, held it at 3200 K for 4.5 ps, cooled it to 1400 K in 9 ps and then to 100 K, and relaxed it. r²SCAN at 500 eV (PAW, Γ point, dipole correction) then relaxed it for up to 12 steps, towards 0.12 eV/Å. Atoms tagged 0 stayed where the potentials put them, and those tagged 2 moved as one body. The undoped stacks' and crystalline oxides' values were calculated beforehand in the DFT code, with the same PAW files. A threshold shift is the vacuum step of a blank, which is the same stack with a layer of HfO₂, less this stack's.", "check_against_measurements": "This method missed its check: for six elements, differences between mean shifts were 0.32 V off, where 0.25 was allowed and predicting no change gives 0.44. That supports a large change's direction, and not its size. The other quantities are unchecked. No measured shift was compared for Ge. Measured with Sr alone, in other stacks: the most negative of five caps of unknown dose (Kirsch et al., Applied Physics Letters, 2008), whose shifts were 0.25 to 0.6 V in size (Sivasubramani et al., VLSI Symposium 2007).", "limits": "There is no silicon channel, gate metal or fixed charge, and the layer was put at the interface by hand. The potentials have no explicit long-range electrostatics. PET-MAD's energies favour large dipoles more than r²SCAN's do, so it probably exaggerates differences between layers. The slab's free faces can set its gap. The melt's height is fixed by an assumed volume for each oxide, which the added thickness mostly repeats.", "note": "This is one small glass. Its step scatters from glass to glass by 0.6 to 1.2 V, depending on the layer, so only the mean of many is a prediction. A state's shares are as the DFT code divides it among the atoms, and another division would give other shares.", "zero_of_the_shifts": "The blank only adds HfO₂ to HfO₂, which should shift nothing, yet its vacuum step lies 0.26 ± 0.05 V from that of the stack with no layer, for an unknown cause. So the zero of these shifts is unsure by about that much, and those from the blank were mostly more negative than the measured ones.", "threshold_shift_of_all_cells_V": {"mean": -0.5, "standard_error": 0.07, "cells": 128, "mean_from_the_stack_with_no_layer": -0.235}, "r2SCAN": {"vacuum_step_hafnia_less_silica_eV": -1.003, "slab_gap_eV": 3.308, "highest_filled_state_shares": {"O": 0.93, "Si": 0.03, "Hf": 0.0, "Ge": 0.0, "Sr": 0.04}, "lowest_empty_state_shares": {"O": 0.6, "Si": 0.02, "Hf": 0.08, "Ge": 0.29, "Sr": 0.02}, "threshold_shift_V": -0.687, "largest_force_left_eV_per_angstrom": 0.11, "dopants": {"Ge": {"effective_coordination_number": 4.37, "oxygen_bond_angstrom": 1.802, "share_of_its_oxygens_on_Si": 0.17, "share_of_its_oxygens_on_Hf": 0.5}, "Sr": {"effective_coordination_number": 4.4, "oxygen_bond_angstrom": 2.517, "share_of_its_oxygens_on_Si": 0.71, "share_of_its_oxygens_on_Hf": 0.0}}, "Si_O_Si_bridges": 46, "oxygens_on_one_Si": 5, "O_O_bonds": 0}, "structure_from_the_learned_potentials": {"cell_angstrom": [10.5, 10.5, 29.0], "elements": "O O O O O O O O O Si O O Si Si O Si Si Si O O O O O O O Si O O O O O Si O O O O O O O O O O Si Si Si O Si O O O Si O O O Si Si O O Si Si Si O Si O Si Si O O Si O Si Si O Hf O O O O O O O Hf Hf O O O Hf Hf O Hf O O O Hf Hf O Hf O O O Hf O O O O O O Hf O O O O Hf O O Hf O Hf Hf O O O O Hf O Hf O O O O O Hf O Hf Hf O Hf Hf O Hf O Hf O O O O Ge O O O Ge O Ge Sr Ge O O O O O O Ge Sr Ge O O", "tags": "1001000100101011101011011101100011011110001100100000001011101111101100002221211212211121211222111111121212112122211111221221121112222212212221221111111111111111111111", "positions_angstrom": [[2.436, 9.821, 9.639], [7.977, 2.748, 6.797], [0.426, 9.484, 7.38], [3.079, 0.004, 12.085], [2.584, 2.646, 5.67], [4.185, 0.449, 6.131], [9.515, 9.741, 5.193], [1.651, 5.958, 9.794], [2.039, 4.202, 7.696], [7.746, 1.691, 7.993], [1.024, 2.999, 12.451], [6.371, 1.012, 7.536], [2.708, 0.879, 9.358], [0.568, 9.525, 5.753], [6.703, 6.924, 15.621], [5.205, 4.784, 9.474], [1.405, 6.633, 11.242], [9.56, 9.828, 8.167], [6.906, 9.739, 10.054], [1.297, 8.131, 5.256], [7.501, 5.619, 12.427], [4.654, 0.736, 9.603], [8.597, 4.931, 5.556], [8.548, 6.077, 10.03], [7.231, 2.099, 9.492], [0.642, 4.509, 12.768], [0.085, 3.268, 6.168], [8.163, 7.916, 11.668], [5.306, 5.375, 10.966], [8.351, 9.051, 7.412], [9.152, 0.88, 7.997], [5.559, 10.349, 6.789], [0.342, 4.761, 14.369], [10.387, 7.096, 11.585], [2.138, 6.81, 7.431], [2.198, 1.815, 10.535], [9.481, 9.344, 9.702], [5.736, 2.249, 11.522], [1.831, 5.542, 12.35], [9.245, 4.48, 8.14], [2.243, 1.184, 7.822], [7.773, 6.522, 7.507], [8.823, 6.292, 11.617], [3.054, 9.282, 11.084], [9.147, 3.828, 6.631], [1.614, 5.299, 5.373], [5.034, 2.56, 12.97], [8.038, 7.598, 5.17], [1.598, 0.23, 5.42], [6.657, 4.666, 8.767], [1.607, 3.85, 6.178], [4.051, 5.562, 8.69], [10.165, 6.702, 6.536], [6.602, 9.758, 5.649], [5.656, 2.08, 9.966], [1.216, 6.734, 6.096], [9.722, 4.808, 12.016], [5.528, 1.651, 16.339], [5.391, 9.634, 9.587], [2.69, 1.112, 6.253], [5.9, 5.501, 12.494], [2.217, 7.999, 11.562], [8.294, 9.331, 10.885], [4.542, 8.761, 10.618], [2.101, 1.534, 12.282], [8.066, 5.465, 8.687], [4.72, 3.225, 9.349], [8.682, 10.432, 11.959], [8.619, 6.443, 6.134], [5.19, 9.317, 8.021], [2.451, 5.576, 8.444], [8.099, 9.102, 5.8], [5.58, 3.903, 22.013], [4.11, 7.403, 23.4], [2.814, 2.156, 23.775], [4.296, 5.67, 19.99], [5.256, 9.153, 23.825], [7.0, 5.669, 20.172], [1.526, 5.851, 16.572], [8.109, 3.904, 21.823], [7.496, 7.195, 18.072], [6.696, 5.653, 22.303], [1.445, 2.156, 22.3], [1.758, 2.137, 20.227], [9.494, 5.484, 19.904], [4.789, 7.359, 18.224], [1.447, 9.155, 22.298], [0.393, 5.353, 18.329], [0.008, 2.153, 23.827], [3.224, 0.38, 19.719], [1.221, 7.728, 14.989], [2.815, 9.158, 23.772], [2.813, 5.659, 23.774], [4.11, 0.403, 23.403], [8.346, 3.799, 19.679], [4.237, 2.186, 19.788], [3.169, 3.926, 19.667], [4.747, 0.273, 18.345], [10.398, 7.35, 18.632], [9.767, 3.657, 18.131], [5.773, 9.09, 18.498], [2.86, 7.405, 21.815], [1.71, 9.106, 20.122], [5.254, 5.652, 23.825], [1.802, 0.46, 18.246], [8.064, 5.656, 23.779], [7.028, 3.916, 18.177], [5.685, 2.22, 18.233], [0.33, 3.905, 22.013], [4.026, 7.33, 15.589], [0.331, 7.405, 22.012], [0.008, 9.155, 23.825], [9.36, 7.404, 23.405], [9.528, 9.295, 19.844], [9.599, 2.085, 20.048], [5.793, 5.589, 18.565], [9.222, 8.868, 16.764], [0.52, 9.255, 18.435], [4.108, 3.902, 23.403], [8.11, 0.404, 21.821], [7.03, 9.17, 20.066], [8.066, 2.156, 23.78], [8.111, 7.403, 21.821], [0.565, 2.122, 18.607], [1.759, 5.718, 19.939], [6.697, 2.155, 22.305], [4.259, 9.077, 20.048], [6.967, 2.146, 20.17], [9.468, 5.946, 16.67], [2.859, 0.405, 21.817], [5.582, 0.405, 22.013], [9.362, 0.403, 23.404], [0.331, 0.404, 22.009], [1.445, 5.656, 22.299], [3.183, 7.427, 19.676], [5.256, 2.154, 23.83], [6.698, 9.154, 22.303], [8.41, 0.5, 19.822], [5.584, 7.404, 22.012], [9.36, 3.904, 23.407], [8.065, 9.157, 23.778], [8.65, 7.344, 19.76], [2.857, 3.905, 21.819], [0.007, 5.655, 23.828], [6.664, 9.523, 16.665], [5.262, 6.827, 13.2], [6.15, 0.476, 15.186], [5.518, 9.484, 14.354], [5.979, 1.567, 13.809], [9.199, 7.259, 14.627], [0.085, 6.256, 15.241], [2.29, 8.16, 17.767], [2.446, 7.334, 16.208], [9.18, 1.975, 12.891], [8.298, 7.314, 16.295], [9.823, 0.504, 17.828], [4.551, 4.028, 18.09], [5.422, 4.13, 13.263], [7.405, 0.839, 18.123], [0.874, 0.698, 12.97], [8.032, 0.668, 15.237], [8.303, 10.428, 16.814], [10.432, 9.043, 13.191], [5.471, 7.754, 14.667], [3.439, 2.318, 12.964], [1.77, 3.72, 18.219]]}, "structure_after_r2SCAN": {"cell_angstrom": [10.5, 10.5, 29.0], "elements": "O O O O O O O O O Si O O Si Si O Si Si Si O O O O O O O Si O O O O O Si O O O O O O O O O O Si Si Si O Si O O O Si O O O Si Si O O Si Si Si O Si O Si Si O O Si O Si Si O Hf O O O O O O O Hf Hf O O O Hf Hf O Hf O O O Hf Hf O Hf O O O Hf O O O O O O Hf O O O O Hf O O Hf O Hf Hf O O O O Hf O Hf O O O O O Hf O Hf Hf O Hf Hf O Hf O Hf O O O O Ge O O O Ge O Ge Sr Ge O O O O O O Ge Sr Ge O O", "tags": "1001000100101011101011011101100011011110001100100000001011101111101100002221211212211121211222111111121212112122211111221221121112222212212221221111111111111111111111", "positions_angstrom": [[2.459, 9.77, 9.616], [7.977, 2.748, 6.797], [0.426, 9.484, 7.38], [3.131, -0.082, 12.067], [2.584, 2.646, 5.67], [4.185, 0.449, 6.131], [9.515, 9.741, 5.193], [1.638, 5.916, 9.792], [2.039, 4.202, 7.696], [7.746, 1.691, 7.993], [1.116, 2.902, 12.409], [6.371, 1.012, 7.536], [2.738, 0.829, 9.346], [0.568, 9.525, 5.753], [6.816, 6.65, 15.58], [5.206, 4.777, 9.48], [1.427, 6.575, 11.251], [9.56, 9.828, 8.167], [6.933, 9.711, 10.079], [1.297, 8.131, 5.256], [7.548, 5.547, 12.426], [4.668, 0.709, 9.589], [8.597, 4.931, 5.556], [8.579, 6.032, 10.042], [7.23, 2.089, 9.49], [0.722, 4.403, 12.738], [0.085, 3.268, 6.168], [8.2, 7.863, 11.677], [5.331, 5.35, 10.975], [8.351, 9.051, 7.412], [9.152, 0.88, 7.997], [5.559, 10.349, 6.789], [0.479, 4.56, 14.354], [10.419, 7.042, 11.628], [2.138, 6.81, 7.431], [2.264, 1.744, 10.549], [9.49, 9.326, 9.699], [5.752, 2.129, 11.537], [1.885, 5.468, 12.33], [9.245, 4.48, 8.14], [2.243, 1.184, 7.822], [7.773, 6.522, 7.507], [8.866, 6.23, 11.633], [3.081, 9.21, 11.053], [9.147, 3.828, 6.631], [1.614, 5.299, 5.373], [5.101, 2.47, 12.996], [8.038, 7.598, 5.17], [1.598, 0.23, 5.42], [6.657, 4.666, 8.767], [1.607, 3.85, 6.178], [4.051, 5.562, 8.69], [10.165, 6.702, 6.536], [6.602, 9.758, 5.649], [5.662, 2.054, 9.977], [1.216, 6.734, 6.096], [9.791, 4.738, 12.021], [5.637, 1.309, 16.39], [5.425, 9.609, 9.589], [2.69, 1.112, 6.253], [5.947, 5.426, 12.498], [2.253, 7.932, 11.54], [8.331, 9.285, 10.908], [4.569, 8.704, 10.584], [2.175, 1.431, 12.294], [8.066, 5.465, 8.687], [4.728, 3.214, 9.388], [8.74, 10.365, 11.996], [8.619, 6.443, 6.134], [5.19, 9.317, 8.021], [2.451, 5.576, 8.444], [8.099, 9.102, 5.8], [5.724, 3.52, 22.055], [4.254, 7.021, 23.443], [2.959, 1.774, 23.818], [4.429, 5.28, 20.07], [5.401, 8.77, 23.868], [7.148, 5.307, 20.223], [1.714, 5.589, 16.574], [8.254, 3.522, 21.865], [7.628, 6.782, 18.088], [6.841, 5.27, 22.346], [1.59, 1.773, 22.343], [1.882, 1.782, 20.26], [9.637, 5.108, 19.916], [4.878, 6.938, 18.255], [1.591, 8.772, 22.34], [0.521, 4.998, 18.325], [0.152, 1.77, 23.869], [3.352, -0.009, 19.761], [1.348, 7.505, 15.04], [2.96, 8.775, 23.815], [2.958, 5.276, 23.816], [4.254, 0.02, 23.445], [8.49, 3.426, 19.716], [4.358, 1.808, 19.839], [3.284, 3.551, 19.704], [4.89, -0.106, 18.412], [10.52, 6.986, 18.671], [9.885, 3.298, 18.154], [5.876, 8.674, 18.526], [3.004, 7.022, 21.858], [1.838, 8.73, 20.175], [5.399, 5.27, 23.868], [1.928, 0.093, 18.303], [8.208, 5.273, 23.822], [7.143, 3.541, 18.248], [5.804, 1.841, 18.303], [0.474, 3.523, 22.056], [4.152, 7.485, 15.655], [0.475, 7.023, 22.055], [0.152, 8.772, 23.868], [9.505, 7.022, 23.448], [9.657, 8.933, 19.895], [9.727, 1.705, 20.079], [5.906, 5.199, 18.644], [9.353, 8.523, 16.803], [0.626, 8.899, 18.48], [4.253, 3.52, 23.446], [8.254, 0.022, 21.864], [7.162, 8.779, 20.076], [8.21, 1.774, 23.823], [8.256, 7.021, 21.864], [0.69, 1.758, 18.638], [1.89, 5.346, 19.958], [6.842, 1.772, 22.348], [4.386, 8.68, 20.088], [7.093, 1.761, 20.221], [9.621, 5.624, 16.66], [3.004, 0.022, 21.859], [5.726, 0.022, 22.056], [9.507, 0.02, 23.447], [0.475, 0.022, 22.052], [1.589, 5.274, 22.342], [3.296, 7.043, 19.726], [5.401, 1.771, 23.873], [6.842, 8.772, 22.345], [8.524, 0.128, 19.852], [5.728, 7.021, 22.055], [9.504, 3.521, 23.45], [8.21, 8.774, 23.821], [8.779, 6.97, 19.792], [3.002, 3.522, 21.861], [0.151, 5.272, 23.87], [6.826, 9.114, 16.768], [5.31, 6.732, 13.236], [6.308, 0.341, 15.119], [5.801, 9.332, 14.317], [6.116, 1.542, 13.852], [9.322, 6.992, 14.649], [0.231, 6.028, 15.264], [2.409, 7.848, 17.834], [2.594, 7.112, 16.241], [9.311, 1.9, 12.91], [8.406, 6.99, 16.32], [9.943, 0.142, 17.853], [4.665, 3.651, 18.144], [5.458, 4.05, 13.244], [7.549, 0.541, 18.145], [0.948, 0.607, 13.012], [8.157, 0.357, 15.276], [8.392, 10.067, 16.853], [10.425, 8.951, 13.321], [5.631, 7.621, 14.706], [3.513, 2.185, 13.022], [1.891, 3.362, 18.234]]}, "run_times": ["melt and quench of 2 cells with the learned potential PET-MAD, 64 runs (166 atoms): 2,012 to 7,295 s each on 4 vCPUs (AMD EPYC, Intel Xeon).", "r²SCAN relaxation, 128 runs (166 atoms): 103 to 1,021 s each on 16 vCPUs (AMD EPYC, Intel Xeon).", "HSE06 single point, 4 runs (166 atoms): 735 to 802 s each on 16 vCPUs (AMD EPYC, Intel Xeon)."]}